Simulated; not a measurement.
{"formula": "NiCo16FeS16", "space_group": "P4/mmm", "property": "Bader charges", "method": {"name": "r²SCAN, with Bader's analysis of the density", "program": "our DFT code", "known_error": "In our tests on over 100 crystals, our DFT code's and VASP's mean charges of an element differed by 0.01 e in the median, and by about 0.3 e at most, in perchlorates, where our DFT code's match a calculation with all the electrons."}, "notes": ["Sites are numbered by element in the order of the structure's list, and are given only where an element's atoms differ by 0.05 e or more.", "A Bader charge is not an oxidation state: in a salt it's usually smaller, and in an alloy it also counts how the atoms share the space.", "Our own script averages the atoms' charges, and gives any maximum of the density on a bond between two like atoms of a non-metal or metalloid to those atoms.", "Electrons between the atoms, as in an electride, count as an atom's unless the density has a maximum there."], "caution": "The crystal's structure or ground state is in some doubt; see the notes after the results.", "structure": {"cell": {"a": 6.89, "c": 9.754}, "sites": [["Ni", "1a", 0, 0, 0], ["Co", "8s", 0.2519, 0, 0.3748], ["Co", "8t", 0.2471, 0.5, 0.1274], ["Fe", "1d", 0.5, 0.5, 0.5], ["S", "2g", 0, 0, 0.2427], ["S", "2h", 0.5, 0.5, 0.2639], ["S", "4i", 0, 0.5, 0.2525], ["S", "4j", 0.2423, 0.2423, 0], ["S", "4k", 0.2637, 0.2637, 0.5]], "relaxed_in": "r²SCAN", "starting_structure": "a calculated one from the Materials Project"}, "values": {"mean_charges_e": {"Ni": 0.62, "Co": 0.51, "Fe": 0.79, "S": -0.6}, "charges_of_unlike_sites_e": {"S1": -0.6, "S2": -0.63, "S3": -0.54, "S4": -0.61, "S5": -0.63}, "mean_basin_volumes_Å3": {"Ni": 10.6, "Co": 10.4, "Fe": 9.9, "S": 17.2}}, "ground_state": {"method": "r²SCAN", "program": "our DFT code", "energy_above_hull_meV_per_atom": 72, "magnetic_order": "antiferromagnetic", "kind_of_order_is_decided_in_this_method": false}, "notes_on_the_results": {"notes": ["The remaining notes are on the crystal's structure and ground state.", "The magnetic order is undecided, since the lowest states are too close to rank with confidence. DFT often gives a metal weak moments that the real one lacks, so this one's may not be real."]}, "run_times": {"this_property": ["Our DFT code, r²SCAN single point with Bader charges (34 atoms, 245 k-points, spin-polarised): 7.2 min on 16 vCPUs (Intel Xeon)."]}}